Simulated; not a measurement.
{"formula": "C6H12O4", "space_group": "P2/c", "property": "refractive index and optical absorption", "method": {"name": "r²SCAN+rVV10 by independent particles, moved to HSE06's gap, without excitons, local fields, phonons or spin–orbit coupling", "program": "dft", "known_error": "In our tests on three crystals of molecules or rare-gas atoms the refractive index was 6 to 9% too high, partly because their relaxed cells are denser than the measured ones."}, "notes": ["The onsets rest on HSE06's gap, which is too narrow in such crystals, and leave out excitons, which lower a real edge and so take back much of that error, or reverse it. In our two tests, that gap lay 0.3 and 0.4 eV above the measured edge of absorption.", "Coordinates of k are in the reciprocal axes of the conventional cell.", "The remaining notes are on the crystal's structure and ground state.", "In a crystal of molecules, the gap in r²SCAN+rVV10 was typically 35 to 45% narrower than by G₀W₀ in our tests."], "caution": "Some of these results are doubtful; see the notes after them.", "structure": {"cell": {"a": 5.782, "b": 5.79, "c": 10.318, "beta": 94.59}, "sites": [["C", "4g", 0.1647, 0.1662, 0.4849], ["C", "4g", 0.2483, 0.2291, 0.6228], ["C", "4g", 0.2837, 0.2995, 0.3832], ["H", "4g", 0.1603, 0.13, 0.6935], ["H", "4g", 0.2163, 0.4123, 0.6376], ["H", "4g", 0.2188, 0.2459, 0.2857], ["H", "4g", 0.2511, 0.4833, 0.3957], ["H", "4g", 0.4341, 0.1961, 0.6367], ["H", "4g", 0.47, 0.2678, 0.3971], ["O", "4g", 0.0772, 0.2108, 0.044], ["O", "4g", 0.2044, 0.0712, 0.9557]], "relaxed_in": "r²SCAN+rVV10", "starting_structure": "a measured one from the Crystallography Open Database"}, "values": {"refractive_index_at_long_wavelengths": 1.57, "electronic_permittivity": 2.46, "refractive_index_at_589_nm": 1.58, "refractive_index_at_589_nm_by_polarisation": {"at 38° from c": 1.53, "along b": 1.59, "at 34° from a": 1.62}, "birefringence_at_long_wavelengths": 0.086, "birefringence_at_589_nm": 0.09, "abbe_number": 78, "onset_of_direct_absorption_at_1_per_μm_eV": 6.83, "onset_above_band_gap_eV": 0.04, "onset_of_direct_absorption_at_10_per_μm_eV": 9.31, "direct_absorption_at_589_nm_per_μm": 0, "efficiency_of_an_ideal_solar_cell_0.5_μm_thick_by_direct_absorption_percent": 0.0}, "ground_state": {"method": "r²SCAN+rVV10", "program": "dft", "energy_above_hull_meV_per_atom": 382, "magnetic_order": "none"}, "notes_on_the_results": {"notes": ["Every transition is moved up by 1.72 eV, which makes the least direct gap 6.80 eV, as in HSE06. That is also its band gap, to within 0.02 eV.", "The transition across r²SCAN+rVV10's least direct gap, at the zone-boundary point k = (0.5, 0, 0), is forbidden or nearly so: its Kane energy 2|p|²/m is under 0.01 eV. The first transition at that point whose mean Kane energy is 1 eV or more lies 2.86 eV higher.", "Some polarisation reaches 1 per μm at 6.81 eV, but from 7.01 to 7.21 eV none does, and only at 7.24 eV do they all. The first polarisation lies at 17° from c and the last at 6° from a, 83° apart. In between, the strongest absorption falls back to 0.00 per μm, at 7.16 eV.", "Up to 14 eV, the mean ε₂, smoothed by 0.1 eV, has peaks of 0.29 at 7.6 eV, 3.9 at 9.8 eV, 3.1 at 10.5 eV and 3.5 at 13.4 eV.", "The mean indices, the absorption, its onsets and the efficiency are from n and k averaged over the three principal polarisations, whose permittivities are the eigenvalues of the complex tensor. The electronic permittivity is the mean of those eigenvalues in the static limit, and so needn't be the mean index squared.", "A weaker band lies below the main absorption, and the onset at 1 per μm may be either's.", "The remaining notes are on the crystal's structure and ground state.", "Its volume ends 7% smaller than in the measured structure from which it began. The calculation leaves out thermal and zero-point expansion.", "Another structure of this formula, a measured one (COD 5000204) in space group P2_1/c, made of separate C₃H₆O₂ molecules, lies 292 meV per atom below the crystal."]}, "run_times": {"this_property": ["HSE06 single point with band energies (44 atoms, 18 k-points, bands at 10 k-points): 25 s on 16 vCPUs (Intel Xeon).", "r²SCAN+rVV10 single point with independent-particle optics (44 atoms, 60 k-points, 154 bands, k·p interpolation between the k-points): 13 s on 16 vCPUs (AMD EPYC).", "r²SCAN+rVV10 single point with independent-particle optics (44 atoms, 60 k-points, 1 k-point for the optics, 66 empty bands): 14 s on 16 vCPUs (Intel Xeon).", "Together these used 14 vCPU-minutes."]}}